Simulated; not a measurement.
{"formula": "Ti4OS8Cl6", "space_group": "C2/c", "property": "orbital make-up of the electronic states", "method": {"name": "r²SCAN+rVV10, with Löwdin's projections of the states", "program": "our DFT code", "known_error": "In our tests on 61 crystals, our DFT code and VASP agreed within 0.05 eV on a centre and 1 point on a share nine times in ten, but another choice of orbitals often changes a share by 10 to 60% of itself, and typically moves a centre by 0.1 eV, or by 0.3 for an early metal's d and 0.7 for a metal's p."}, "notes": ["Our DFT code projects the states on free atoms' orbitals, made orthogonal by Löwdin's method, and our own script averages over energy, so counts and shares are approximate.", "A shell's centre is the mean energy of the middle 80% of its filled states, over all its element's atoms, and its marks are the means around their 10% and 90% points. Its count includes its share of the bonds, so a formally empty shell has one too.", "What a shell has below the lowest energy that is counted, as in the 2s bands of N, O and F, is left out, so its count can be short.", "Energies are from the valence-band top, and states are counted down to −12 eV. A shell may have gaps between its marks, so its centre is a mean and needn't be a level. Weight in a distant band can pull a mark far out, and the centre too.", "The shares of the highest filled and the lowest empty state are means over any states that are degenerate with them. Those within 0.3 eV can differ, since a flatter band nearby can outweigh that state.", "The rest of the states lies in shells that aren't named, such as most elements' outer s, or in no orbital, as between the atoms. Most metals' empty p shells aren't projected on, so their neighbours' counts and shares take in part of that weight."], "caution": "The crystal's structure or ground state is in some doubt; see the notes after the results.", "structure": {"cell": {"a": 9.127, "b": 16.13, "c": 12.632, "beta": 107.56}, "sites": [["Ti", "8f", 0.0517, 0.189, 0.1432], ["Ti", "8f", 0.1802, 0.0324, 0.2881], ["O", "4e", 0, 0.1105, 0.25], ["S", "8f", 0.0122, 0.0678, 0.672], ["S", "8f", 0.1147, 0.2883, 0.2917], ["S", "8f", 0.1864, 0.3453, 0.7661], ["S", "8f", 0.2168, 0.0695, 0.1134], ["Cl", "8f", 0.0543, 0.263, 0.9949], ["Cl", "8f", 0.1066, 0.4624, 0.1319], ["Cl", "8f", 0.1868, 0.1092, 0.4646]], "relaxed_in": "r²SCAN+rVV10", "starting_structure": "a measured one from the Crystallography Open Database"}, "values": {"filled_shells": {"Ti 3d": {"electrons_per_atom": 2.4, "centre_eV": -2.35, "lower_mark_eV": -5.7, "upper_mark_eV": -0.3}, "O 2p": {"electrons_per_atom": 4.9, "centre_eV": -4.92, "lower_mark_eV": -5.8, "upper_mark_eV": -1.8}, "S 3p": {"electrons_per_atom": 4.1, "centre_eV": -2.73, "lower_mark_eV": -4.8, "upper_mark_eV": -0.4}, "Cl 3p": {"electrons_per_atom": 5.4, "centre_eV": -2.22, "lower_mark_eV": -3.5, "upper_mark_eV": -1.2}}, "shares_within_0.3_eV_of_the_valence_band_top_percent": {"S 3p": 59, "Ti 3d": 23, "Cl 3p": 17, "the rest": 1}, "shares_within_0.3_eV_of_the_conduction_band_bottom_percent": {"Ti 3d": 76, "S 3p": 12, "Cl 3p": 10, "the rest": 2}, "shares_of_the_highest_filled_state_percent": {"S 3p": 54, "Cl 3p": 24, "Ti 3d": 21, "the rest": 1}, "shares_of_the_lowest_empty_state_percent": {"Ti 3d": 78, "S 3p": 11, "Cl 3p": 8, "the rest": 2}}, "ground_state": {"method": "r²SCAN+rVV10", "program": "our DFT code", "energy_above_hull_meV_per_atom": 0, "magnetic_order": "none"}, "notes_on_the_results": {"notes": ["The remaining notes are on the crystal's structure and ground state.", "In our tests on crystals of molecules, so narrow a gap in r²SCAN+rVV10 was typically 25 to 40% narrower than HSE06's."]}, "run_times": {"this_property": ["Our DFT code, r²SCAN+rVV10 single point with density of states (38 atoms, 48 k-points, 320-point k-mesh for the density of states): 4.3 min on 16 vCPUs (Intel Xeon)."]}}